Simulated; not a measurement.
{"formula": "Ra2Cu3O4Br2", "space_group": "I4/mmm", "property": "band gap", "method": {"name": "HSE06, without phonons or spin–orbit coupling", "program": "dft", "known_error": "In our tests on nine magnetic oxides of copper, HSE06's gap was always wider than the measured one, by 1.4 eV on average."}, "notes": ["The least direct gap is taken within one spin.", "HSE06 with spin–orbit coupling isn't set up here for magnets.", "Spin–orbit coupling, which is left out, may change this gap.", "Coordinates of k are in the reciprocal axes of the conventional cell.", "The remaining notes are on the crystal's structure and ground state.", "Nearly all the compounds of Ra from which the hull is built are copies of like elements' compounds, so a missing competing phase is likelier than usual.", "r²SCAN binds monovalent Cu in oxides too weakly against divalent Cu and the metal, by about 0.1 eV for each Cu atom in our test against measurement. So it makes Cu₂O unstable against CuO and Cu, though the real one is stable. r²SCAN binds monovalent Cu in halides too weakly against divalent Cu and the metal, by 0.3 to 0.5 eV for each Cu atom in our tests against measurement. So it makes the real CuCl, CuBr and CuI unstable, and halides with less Cu too stable.", "Without a U, r²SCAN can turn an insulating oxide or halide with moments into a metal.", "r²SCAN can give a metal moments that are too large, or that the real one lacks, and can choose the wrong order."], "caution": "The crystal's structure or ground state is in some doubt; see the notes after the results.", "structure": {"cell": {"a": 5.539, "c": 15.857}, "sites": [["Ra", "4e", 0, 0, 0.3707], ["Cu", "2a", 0, 0, 0], ["Cu", "4c", 0, 0.5, 0], ["O", "8h", 0.2443, 0.2443, 0], ["Br", "4d", 0, 0.5, 0.25]], "relaxed_in": "r²SCAN", "starting_structure": "a guess, made by putting other elements into another crystal's structure, with its cell estimated from like compounds, by learned potentials and a fit to DFT's volumes"}, "values": {"band_gap_eV": 1.77, "gap_type": "indirect", "valence_top_at": "zone-boundary point k = (0, 0, 1)", "conduction_bottom_at": "zone-boundary point k = (0.5, 0.5, 0.5)", "least_direct_gap_eV": 2.87, "least_direct_gap_at": "zone-boundary point k = (0.5, 0.5, 0.5)", "band_gap_with_spin_orbit_eV": null, "sizes_of_the_largest_moments_within_atomic_spheres_μB": {"Cu": 0.72}}, "ground_state": {"method": "r²SCAN", "program": "dft", "energy_above_hull_meV_per_atom": 5, "band_gap_eV": 0.0, "band_gap_with_spin_orbit_eV": 0.0, "magnetic_order": "ferrimagnetic", "kind_of_order_is_decided_in_this_method": false}, "notes_on_the_results": {"notes": ["Both edges belong to the majority spin.", "The structure was relaxed as a metal's, since r²SCAN leaves it no gap.", "The remaining notes are on the crystal's structure and ground state.", "The magnetic order is undecided, since the lowest states are too close to rank with confidence."]}, "run_times": {"this_property": ["HSE06 single point with band energies, 2 runs (11 atoms, 64 k-points, bands at 5 k-points, spin-polarised): 40 to 41 s each on 32 vCPUs (Intel Xeon)."]}}